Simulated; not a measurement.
{"what": "The least recoil energy that knocks Ru off a surface, as in sputtering and in the ion step of plasma atomic layer etching", "surface": "bare Ru(10-10)", "kick": "It's given to the Ru atom, 50° from the outward normal, towards one azimuth that was drawn at random from those with no atom straight ahead.", "series": "Other records change the material, its ending, the modifier, its coverage, the kicked atoms or the angle.", "method": "Born–Oppenheimer molecular dynamics in plane-wave PAW DFT, with r²SCAN in VASP, a cutoff of 400 eV and no dipole correction. It has a shifted 2×2 mesh, Gaussian smearing of 0.2 eV, whose free energy it follows, and the PAW file Ru.", "search": "The kicked atoms are given one common velocity, and the rest start still, at 0 K. Velocity Verlet moves them on VASP's forces, with no thermostat and a time step that keeps each move under about 0.1 Å. As bonds stretch, the electrons are solved again from spin-polarised starts, and a lower state is taken. A trial near the threshold then goes back to about where that state became the lower. The energy that it still gains is added to the outward motion of the kicked atoms and their ligands. A trial ends once the leading atom has turned back, or has come clear, with whatever it carries, by 2.5 Å more than the covalent radii's sum and at least 4 Å, or by 0.8 Å less once it's over the whole slab and pulled by under 0.2 eV/Å. One that does neither in 1.6 ps or 700 steps, or that nears the slab's next image, counts as not leaving. One that is clear counts as leaving if it has energy to spare. That is its kinetic energy along the normal, less the binding that remains and the numerical drift of the total energy, of which a hot molecule, or one with atoms that weren't kicked, is charged only its rise's share. The binding comes from the slab and the fragment calculated apart, each neutral and as it stands. Kicks are tried until one that takes it off and one that doesn't lie within 6%. That assumes that a stronger kick never does less, which can fail where the atom runs into others or can take them with it. Where that seemed likely, a weaker kick was tried too.", "limits": "This is one site and one direction, and counts only the first flight. What leaves is taken to be neutral, and the electrons stay in their lowest state that was found. Their total spin is free to change, which a real flight may be too quick for, and would then cost more. There are no vibrations, which would spread the threshold, and no spin–orbit coupling, which would lower it for a heavy open-shell atom. It isn't the ion energy at which sputtering begins, since an ion passes on only part of its energy, and that has to be turned outwards.", "check_against_measurements": "Three thresholds in r²SCAN were checked against electron-beam damage. A threshold's largest part is the energy to free an atom, which was checked by 24 elements' cohesive energies, without zero-point or spin–orbit terms. In r²SCAN those are a mean of 0.36 eV (6%) off, and the differences between elements 0.51 eV (25%), of which 94% have the right sign. The three thresholds meet the marks that were set beforehand, but those differences miss theirs, of 20%, so a comparison between elemental solids is rough. Ru's own cohesive energy is 6.36 eV, 5.7% under the measured one (Kittel, 2005).", "slab": "Ru₆₄, over 92 Å². The slab was cut from the bulk crystal, with 8 atomic layers. The lowest 2 are held at the bulk's places. Its lattice is r²SCAN+rVV10's, from our DFT code. Its free atoms were relaxed in r²SCAN in VASP, to a largest force of 0.03 eV/Å. The relaxation was local, and in this one cell, so it can miss a reconstruction of the real face.", "threshold_in_r²SCAN": {"eV": 16.8, "between_eV": [16.3, 17.2], "found": "as the middle of those two kicks, to within 2.7%", "the_Ru_leaves_just_above_it_as": "Ru", "ratio_to_the_frozen_removal_energy": 2.18, "note": "After a kick of 16.3 eV, Ru turns back, with any bonds to the slab stretched far or broken. It then still has 8.1 eV of sideways motion, and wasn't followed further, so it might bounce off, and a kick under this threshold remove it in the end."}, "doubts": ["Some of these results are doubtful; see the notes after them."], "the_kicked_atoms": {"about": "In r²SCAN, before the kick. Bonds are judged by distance, up to 1.25 times the covalent radii's sum, but none is counted between a compound's cations, and only one for an H on a non-metal. Bader's charges scatter by about 0.1 e between like atoms.", "kicked_mass_Da": 101.1, "depth_of_the_Ru_under_the_highest_atom_Å": 0.0, "bonds_to_the_rest_Å": {"Ru–Ru": [2.6, 2.6, 2.6, 2.6, 2.61, 2.61, 2.7, 2.7]}, "in_the_way": "Going straight, a kicked Ru would pass 2.19 Å from Ru 48. They're 2.61 Å apart at rest, and their covalent radii sum to 2.92. So it probably has to squeeze past, and the threshold may not be a measure of its bonds alone.", "Bader_charges_e": {"the_kicked_Ru": -0.05, "mean_of_the_atoms_that_hold_it": {"Ru": -0.01}}, "the_slab's_moment_μB": 8.35}, "frozen_removal_energy": {"about": "The energy to take the kicked atoms far away with every atom frozen, theirs and the slab's, as single points on the r²SCAN structure. The slab and the free atoms are each neutral, and each the lowest that a few starting spins led to. The other methods start from r²SCAN's electronic states, and only rVV10 has long-range dispersion. Nothing relaxes, so it's more than a desorption energy.", "eV": {"r²SCAN": 7.68, "r²SCAN+rVV10": 8.08, "PBEsol": 9.28, "RPBE": 7.13}, "the_methods": "agree that it costs energy", "spread_eV": 2.15, "spread_%_of_r²SCAN's": 28.0, "moments_in_r²SCAN_μB": {"free Ru": 4, "the slab that is left": 8.75}, "note": "The slab that is left has 0.0 μB in PBEsol and 0.0 μB in RPBE."}, "trials_in_r²SCAN": [{"kick_eV": 16.3, "outcome": "the Ru turned back, while still moving fast sideways", "after_fs": 445, "steps_calculated": 208, "highest_rise_Å": 4.38, "drift_of_the_total_energy_%_of_the_kick": -0.4}, {"kick_eV": 17.2, "outcome": "Ru leaves", "after_fs": 252, "steps_calculated": 128, "highest_rise_Å": 4.63, "kinetic_energy_along_the_normal_eV": 0.28, "binding_that_remains_eV": 0.15, "spare_eV": 0.3, "drift_of_the_total_energy_%_of_the_kick": -1.0}], "the_slowest_flight_that_left": {"about": "In r²SCAN, after the kick of 17.2 eV. The rise, the kinetic energy and the pull are along the normal, for the centre of mass of the kicked atoms with any ligands that hung on them, less any that have broken away. Their moment is that within the PAW spheres, which hold only part of it.", "columns": ["fs", "rise_Å", "kinetic_energy_eV", "the_cell's_potential_energy_eV", "pull_back_eV_per_Å", "moment_μB"], "rows": [[14.08, 0.51, 6.53, 1.44, 0.79, 1.16], [29.16, 1.04, 6.41, 2.53, 0.15, 1.74], [42.95, 1.51, 5.9, 3.06, 2.11, 2.37], [58.91, 2.02, 4.52, 4.06, 3.07, 2.7], [77.38, 2.51, 3.08, 4.99, 2.66, 2.89], [100.45, 3.01, 1.89, 5.74, 2.21, 3.02], [132.71, 3.52, 0.92, 6.96, 1.44, 3.09], [177.47, 4.02, 0.48, 7.63, 0.46, 3.23], [234.12, 4.5, 0.32, 7.71, 0.26, 3.26]], "hardest_pull_eV_per_Å": 3.07, "at_a_rise_of_Å": 2.02, "as_Ru_comes_clear": {"angle_from_the_normal_deg": 80, "kinetic_energy_of_its_sideways_motion_eV": 8.54, "kinetic_energy_of_the_slab_eV": 0.52, "largest_move_of_an_atom_of_the_slab_Å": 0.15}}, "least_energy_of_a_particle_that_could_give_the_kick": {"about": "By the kinematics of one elastic head-on collision, from the r²SCAN threshold. They hold only for one direct hit from behind the atom, as by an electron that has crossed a thin foil, and aren't thresholds for a plasma's ions.", "an_ion_eV": {"He": 114.0, "Ne": 30.2, "Ar": 20.6, "Kr": 16.9, "Xe": 17.0}, "an_electron_keV": 514.0}, "tests_of_the_method": {"The frozen removal energy in r²SCAN on a shifted 3×4 mesh": {"eV": 7.64, "difference_eV": -0.04, "difference_%": -0.5}, "The whole search in PBEsol, on the slab relaxed in it at the same lattice": {"eV": 22.05, "difference_eV": 5.3, "difference_%": 31.6, "between_eV": [21.46, 22.64]}, "The whole search in RPBE, on the slab relaxed in it at the same lattice": {"eV": 16.72, "difference_eV": -0.03, "difference_%": -0.2, "between_eV": [16.27, 17.17], "note": "The kicks that were tried don't resolve this difference."}}, "structure": {"about": "In Å, with atoms counted from 0.", "cell": [[10.788, 0.0, 0.0], [0.0, 8.504, 0.0], [0.0, 0.0, 21.6]], "symbols": ["Ru", "Ru", "Ru", "Ru", "Ru", "Ru", "Ru", "Ru", "Ru", "Ru", "Ru", "Ru", "Ru", "Ru", "Ru", "Ru", "Ru", "Ru", "Ru", "Ru", "Ru", "Ru", "Ru", "Ru", "Ru", "Ru", "Ru", "Ru", "Ru", "Ru", "Ru", "Ru", "Ru", "Ru", "Ru", "Ru", "Ru", "Ru", "Ru", "Ru", "Ru", "Ru", "Ru", "Ru", "Ru", "Ru", "Ru", "Ru", "Ru", "Ru", "Ru", "Ru", "Ru", "Ru", "Ru", "Ru", "Ru", "Ru", "Ru", "Ru", "Ru", "Ru", "Ru", "Ru"], "positions": [[2.697, 1.063, 2.0], [2.697, 5.315, 2.0], [5.394, 1.063, 2.0], [5.394, 5.315, 2.0], [8.091, 1.063, 2.0], [8.091, 5.315, 2.0], [0.0, 1.063, 2.0], [0.0, 5.315, 2.0], [4.045, 3.189, 2.779], [4.045, 7.441, 2.779], [6.742, 3.189, 2.779], [6.742, 7.441, 2.779], [9.44, 3.189, 2.779], [9.44, 7.441, 2.779], [1.348, 3.189, 2.779], [1.348, 7.441, 2.779], [4.046, 1.062, 4.275], [4.046, 5.314, 4.275], [6.743, 1.062, 4.275], [6.742, 5.314, 4.275], [9.44, 1.062, 4.275], [9.439, 5.314, 4.275], [1.348, 1.062, 4.275], [1.348, 5.314, 4.275], [5.394, 3.187, 5.054], [5.394, 7.439, 5.054], [8.091, 3.192, 5.052], [8.091, 7.443, 5.052], [0.0, 3.188, 5.054], [0.0, 7.439, 5.054], [2.697, 3.192, 5.052], [2.697, 7.443, 5.052], [5.394, 1.064, 6.673], [5.394, 5.316, 6.673], [8.091, 1.066, 6.671], [8.091, 5.317, 6.672], [0.0, 1.064, 6.673], [0.0, 5.316, 6.672], [2.697, 1.066, 6.671], [2.697, 5.317, 6.671], [6.743, 3.191, 7.436], [6.743, 7.443, 7.436], [9.439, 3.191, 7.436], [9.439, 7.443, 7.436], [1.349, 3.191, 7.436], [1.349, 7.443, 7.436], [4.045, 3.191, 7.436], [4.045, 7.442, 7.436], [6.742, 1.068, 8.981], [6.742, 5.32, 8.981], [9.44, 1.068, 8.981], [9.44, 5.32, 8.981], [1.348, 1.068, 8.981], [1.348, 5.32, 8.981], [4.046, 1.068, 8.981], [4.046, 5.32, 8.981], [8.091, 3.198, 9.663], [8.091, 7.45, 9.663], [0.0, 3.191, 9.665], [0.0, 7.443, 9.664], [2.697, 3.2, 9.663], [2.697, 7.451, 9.663], [5.394, 3.19, 9.664], [5.394, 7.442, 9.664]], "held_atoms": [0, 1, 2, 3, 4, 5, 6, 7, 8, 9, 10, 11, 12, 13, 14, 15], "kicked_atoms": [56], "direction_of_the_kick": [-0.233, -0.73, 0.643], "moves_of_over_0.2_Å_by_the_end_of_the_trial_at_17.2_eV": {"Ru 56": [-2.7, -9.89, 4.63]}}, "notes_on_the_results": {"doubts": ["r²SCAN gives this metal's slab magnetic moments, which the real one probably lacks."]}, "run_times": ["r²SCAN relaxation in VASP (64 atoms): 2,060 s on 32 vCPUs (AMD EPYC).", "single point in VASP (r²SCAN), 5 runs (63 to 64 atoms): 462 to 1,889 s each on 32 vCPUs (AMD EPYC, Intel Xeon).", "single points of a free atom or molecule in VASP, in several spin states (r²SCAN) (1 atoms): 631 s on 16 vCPUs (AMD EPYC).", "a leg of a r²SCAN trajectory in VASP, 17 runs (64 atoms): 3,157 to 9,239 s each on 32 vCPUs (AMD EPYC, Intel Xeon).", "PBEsol relaxation in VASP (64 atoms): 1,215 s on 32 vCPUs (Intel Xeon).", "a leg of a PBEsol trajectory in VASP, 10 runs (64 atoms): 3,190 to 9,182 s each on 32 vCPUs (AMD EPYC, Intel Xeon).", "single point in VASP (PBEsol), 3 runs (63 atoms): 383 to 1,072 s each on 32 vCPUs (AMD EPYC, Intel Xeon).", "single points of a free atom or molecule in VASP, in several spin states (PBEsol) (1 atoms): 289 s on 16 vCPUs (AMD EPYC).", "RPBE relaxation in VASP (64 atoms): 1,231 s on 32 vCPUs (Intel Xeon).", "a leg of a RPBE trajectory in VASP, 5 runs (64 atoms): 2,897 to 9,142 s each on 32 vCPUs (AMD EPYC).", "single point in VASP (RPBE) (63 atoms): 258 s on 32 vCPUs (AMD EPYC).", "single points of a free atom or molecule in VASP, in several spin states (RPBE) (1 atoms): 276 s on 16 vCPUs (AMD EPYC).", "single points in VASP (r²SCAN, r²SCAN+rVV10, PBEsol, RPBE), 2 runs (63 to 64 atoms): 1,048 to 1,097 s each on 32 vCPUs (AMD EPYC).", "single points of a free atom or molecule in VASP, in several spin states (r²SCAN, r²SCAN+rVV10, PBEsol, RPBE) (1 atoms): 620 s on 16 vCPUs (AMD EPYC).", "r²SCAN single point in VASP, with Bader's charges by critic2 (64 atoms): 716 s on 32 vCPUs (AMD EPYC)."]}